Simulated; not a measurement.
{"formula": "Sr2Ir3PdSn4", "space_group": "P-4m2", "property": "optical response and colour of a metal", "method": {"name": "r²SCAN", "program": "dft", "known_error": "In our tests on 21 metals, its reflectance near 633 nm missed the measured one by 4 percentage points in the median, but by 19 to 28 in copper, TiN and AuAl₂, and in an earlier test by 38 in VN."}, "notes": ["The spectrum is that of independent particles, without local fields or spin–orbit coupling. The free electrons' damping isn't calculated, but taken as 0.1 eV. The transitions between bands are smeared by 0.1 eV, and their lifetimes, which would smooth peaks and dips, are left out.", "A reflectance is a flat surface's at normal incidence, and the colour is that of its mirror reflection in daylight. They and ε are means over polarisations. The film is free-standing and has that mean ε, and the sunlight is AM1.5G. The sphere is far smaller than the wavelength, and a value for a range is a mean over photon energy.", "The lowest plasmon is taken as the first energy at which ε₁ rises through zero with an ε₂ under 2, or under 5 if that zero is sharp. The strongest peak of energy loss can lie far higher. Over 8 eV ε₁ often grazes zero, so the plasmon can be many eV wide, and another zero could have counted. Its energy hasn't been tested against measurement."], "structure": {"cell": {"a": 4.619, "c": 10.587}, "sites": [["Sr", "2g", 0, 0.5, 0.2458], ["Ir", "1a", 0, 0, 0], ["Ir", "2g", 0, 0.5, 0.628], ["Pd", "1b", 0.5, 0.5, 0], ["Sn", "1c", 0.5, 0.5, 0.5], ["Sn", "1d", 0, 0, 0.5], ["Sn", "2g", 0, 0.5, 0.875]], "relaxed_in": "r²SCAN", "starting_structure": "a calculated one from the Alexandria database"}, "values": {"unscreened_plasma_energy_of_free_electrons_eV": 3.68, "least_unscreened_plasma_energy_over_polarisations_eV": 2.15, "polarisation_of_plasmon_and_onset": "across c", "lowest_plasmon_eV": 12.63, "interband_onset_eV": null, "reflectance_percent": {"450 nm": 45, "550 nm": 55, "633 nm": 59, "650 nm": 60}, "permittivity_at_633_nm": {"ε1": -6.4, "ε2": 12}, "interband_ε2": {"0.5 eV": 86, "0.75 eV": 56, "1 eV": 37, "1.25 eV": 28, "1.5 eV": 19, "2 eV": 11, "3 eV": 7.3, "5 eV": 5.9}, "plasmonic_quality_−ε1/ε2_at_633_nm": 0.56, "colour_CIELAB": {"L*": 79, "a*": -1, "b*": 10, "C*": 10}, "sunlight_absorbed_by_an_opaque_piece_percent": 37, "daylight_through_a_10_nm_film_percent": 38, "width_of_hyperbolic_range_eV": 0.0, "absorption_of_a_small_sphere_in_water_um2_per_um3": {"400 to 700 nm": 28, "700 to 1350 nm": 5.7}, "mean_interband_ε2_from_800_to_2500_nm": 41}, "ground_state": {"method": "r²SCAN", "program": "dft", "energy_above_hull_meV_per_atom": 12, "magnetic_order": "none"}, "notes_on_the_results": {"notes": ["The free electrons' plasma energy is 3.68 eV (4.2 across c and 2.2 along c). The plasmon is given for light polarised across c, where the crystal conducts best. That polarisation's ε₁ first rises through zero at 3.89 eV, but with an ε₂ of 5.2 that is too damped to count as a plasmon. The lowest zero that is sharp, or has little loss, is the plasmon at 12.63 eV.", "Up to 8 eV, the mean ε₂ of the transitions between bands has a local peak of 6.8 at 5.9 eV. For light polarised across c, the ε₂ of the transitions between bands is already over 1 at 0.3 eV, the lowest energy that is looked at, so no onset is given. A clear window, in which it stays under 1 just above the plasmon, is looked for only where the plasmon lies under 5 eV.", "At 633 nm, by axis, ε is −4.4 + 12i across c and −10 + 11i along c. Depending on the polarisation, it reflects 54% across c and 68% along c, a contrast of 14 points.", "Between 0.5 and 5 eV, a small sphere of it in water absorbs with its most prominent peak at 3.68 eV, where its cross-section for each volume is 57 μm² per μm³ and ε is −0.32 + 4.4i for the polarisation that absorbs most. The sphere's plasmon needs ε₁ near −3.5 and a small ε₂.", "From 6.96 eV to 7.84 eV, ε₁ is negative for one polarisation and positive for another, and that is the widest of several such stretches. But to count as hyperbolic it has to be larger in size than ε₂ in both, and no such range is 0.05 eV wide. Within that stretch it comes nearest at 7.18 eV, where ε is −0.56 + 5.8i across c and 0.51 + 5.2i along c."]}, "run_times": {"this_property": ["r²SCAN single point with independent-particle optics (10 atoms, 256 k-points, 128-point k-mesh for the optics, 171 bands, k·p interpolation between the k-points): 2.4 min on 4 vCPUs (AMD EPYC)."]}}